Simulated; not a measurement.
{"formula": "SrCu2F6", "space_group": "C2/m", "property": "orbital make-up of the electronic states", "method": {"name": "r²SCAN+U (U = 3 eV on Cu), with Löwdin's projections of the states", "program": "our DFT code", "known_error": "In our tests on eleven compounds of Cr to Ni, VASP's U, which acts on other orbitals than our DFT code's, gave the d states 1 to 9 points more of the valence edge, in one made the lowest empty state another band's, and moved the d states' centre up by up to 0.4 eV and the anion's p down by up to 0.6 in the five where those were compared, while another choice of orbitals often changes a share by 10 to 60% of itself."}, "notes": ["Our DFT code projects the states on free atoms' orbitals, made orthogonal by Löwdin's method, and our own script averages over energy, so counts and shares are approximate.", "A shell's centre is the mean energy of the middle 80% of its filled states, over all its element's atoms, and its marks are the means around their 10% and 90% points. Its count includes its share of the bonds, so a formally empty shell has one too.", "What a shell has below the lowest energy that is counted, as in the 2s bands of N, O and F, is left out, so its count can be short.", "Energies are from the valence-band top, and states are counted down to −12 eV. A shell may have gaps between its marks, so its centre is a mean and needn't be a level. Weight in a distant band can pull a mark far out, and the centre too.", "The U lowers the filled states of the shell that it acts on and raises the empty ones, so these figures depend on its size.", "The shares of the highest filled and the lowest empty state are means over any states that are degenerate with them. Those within 0.3 eV can differ, since a flatter band nearby can outweigh that state.", "The rest of the states lies in shells that aren't named, such as most elements' outer s, or in no orbital, as between the atoms. Most metals' empty p shells aren't projected on, so their neighbours' counts and shares take in part of that weight.", "The empty d shell of Sr is projected on for the shares, and not for the counts.", "The d shell of Sr is wide enough to take in part of the neighbours' states, so its weight in the filled states can be too high.", "The remaining notes are on the crystal's structure and ground state.", "In our tests on five chlorides and bromides, the gap in r²SCAN with a U was up to 1.5 eV too narrow. We have tested no fluoride, whose gap may be several eV too narrow.", "r²SCAN+U can choose the wrong magnetic order, or give one to a crystal that really has none.", "With a U, an order of the d orbitals can distort a crystal far more than it really does."], "caution": "The crystal's structure or ground state is in some doubt; see the notes after the results.", "values": {"filled_shells": {"Cu 3d": {"electrons_per_atom": 9.1, "centre_eV": -2.75, "lower_mark_eV": -5.2, "upper_mark_eV": -0.7}, "F 2p": {"electrons_per_atom": 5.7, "centre_eV": -2.88, "lower_mark_eV": -4.8, "upper_mark_eV": -1.2}}, "shares_within_0.3_eV_of_the_valence_band_top_percent": {"Cu 3d": 59, "F 2p": 38, "Sr 4d": 1, "the rest": 2}, "shares_within_0.3_eV_of_the_conduction_band_bottom_percent": {"Cu 3d": 79, "F 2p": 18, "Sr 4d": 1, "the rest": 3}, "shares_of_the_highest_filled_state_percent": {"Cu 3d": 54, "F 2p": 43, "Sr 4d": 1, "the rest": 2}, "shares_of_the_lowest_empty_state_percent": {"Cu 3d": 79, "F 2p": 17, "Sr 4d": 1, "the rest": 3}}, "structure": {"cell": {"a": 5.592, "b": 8.789, "c": 5.224, "beta": 94.15}, "sites": [["Sr", "2a", 0, 0, 0], ["Cu", "4h", 0, 0.3313, 0.5], ["F", "4i", 0.368, 0, 0.2914], ["F", "8j", 0.1632, 0.1852, 0.7168]], "relaxed_in": "r²SCAN+U (U = 3 eV on Cu)", "starting_structure": "a calculated one from the Alexandria database"}, "ground_state": {"method": "r²SCAN+U", "program": "our DFT code", "energy_above_hull_meV_per_atom": 32, "magnetic_order": "antiferromagnetic"}, "notes_on_the_results": {"notes": ["The remaining notes are on the crystal's structure and ground state.", "The crystal's relaxation began in space group P-31m with 9 atoms in the primitive cell, and didn't keep that symmetry.", "The electrons with a U may settle in several states, and this is the lowest that a search found in this cell."]}, "run_times": {"this_property": ["Our DFT code, r²SCAN+U single point with density of states, 2 runs (18 atoms, 75 k-points, 770-point k-mesh for the density of states, spin-polarised): 84 to 98 s each on 16 vCPUs.", "Of these, the runs added for the analysis of the shells (methods run: r²SCAN+U) used 22 vCPU-minutes.", "Of these, the runs added for the analysis of the band edges (methods run: r²SCAN+U) used 26 vCPU-minutes.", "A calculation may also rest on runs that weren't added for it."]}}